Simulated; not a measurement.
{"formula": "Ra3PbO4", "space_group": "C2/m", "property": "relaxed structure and formation energy", "method": {"name": "r²SCAN", "program": "dft", "known_error": "On oxides and halides in our tests, it missed measured formation enthalpies by 0.07 eV per atom and volumes by 1% on average."}, "notes": ["A learned potential took the relaxation's first steps, and DFT finished it. No distortion of lower symmetry was looked for, except any that an order of spins or orbitals brings, so the crystal may be unstable against one.", "The values with spin–orbit coupling rest on a further run, with no atom moved. All the others leave it out. In our tests on four compounds of Pb, formation energies lay 0.12 eV per atom below measured enthalpies on average without the coupling, and 0.03 below with it.", "The hull is built from a list of measured and predicted phases of these elements, in the same method. Most of those were relaxed by a learned potential and then loosely by DFT, which in a few left the potential's cell as it was.", "Without spin–orbit coupling, which lowers free atoms of Tl, Pb, Bi and Po, the cohesive energy is too high.", "A label such as Ra1 counts that element's sites, in the structure's order.", "The formation energy is relative to bcc Ra, fcc Pb and O₂ molecules.", "Our list of phases has no other structure of this formula, so none was compared.", "Nearly all the compounds of Ra from which the hull is built are copies of like elements' compounds, so a missing competing phase is likelier than usual.", "Radium has no stable isotope, so this crystal is radioactive.", "The gap in r²SCAN is typically 20 to 30% too narrow, by our tests."], "values": {"formation_energy_eV_per_atom": -2.255, "energy_above_hull_meV_per_atom": 0, "cohesive_energy_eV_per_atom": 4.58, "band_gap_eV": 2.76, "gap_is_direct": false, "least_direct_gap_eV": 3.12, "density_g_per_cm3": 8.69, "volume_Å3_per_atom": 22.69, "magnetic_order": "none", "formation_energy_with_spin_orbit_eV_per_atom": -2.234, "band_gap_with_spin_orbit_eV": 2.8, "least_direct_gap_with_spin_orbit_eV": 2.89, "dimensions_of_bonding": 3, "is_polar": false, "nearest_neighbours_Å": {"Pb–O": 2.2, "Ra–O": 2.54}, "neighbours": {"Ra1": "6 O (2 at 2.81, 2 at 2.90 and 2 at 2.98 Å) [RaO₆ octahedron, angles 83 to 107°]", "Ra2": "6 O (2 at 2.79, 2 at 2.81 and 2 at 2.87 Å) [RaO₆ octahedron, angles 73 to 97°]", "Ra3": "6 O (1 at 2.54 and 5 at 2.86 to 3.04 Å) [RaO₆ octahedron, uneven bonds, angles 69 to 113°]", "Pb": "3 O (2 at 2.20 and 1 at 2.39 Å) [PbO₃ trigonal pyramid]", "O1": "5 Ra (1 at 2.54, 2 at 2.81 and 2 at 2.90 Å)", "O2": "1 Pb at 2.39 Å and 5 Ra (2 at 2.81, 2 at 2.87 and 1 at 3.04 Å)", "O3": "1 Pb at 2.20 Å and 4 Ra at 2.79 to 2.98 Å"}, "shortest_distances_of_other_pairs_Å": {"Ra–Pb": 3.82, "Ra–Ra": 3.97}, "lowest_mixture_of_other_formulas": [{"formula": "Ra2PbO3", "space_group": "P-1", "share_of_atoms": 0.75, "formation_energy_eV_per_atom": -2.15, "structure_is_by_analogy": true}, {"formula": "RaO", "space_group": "Fm-3m", "share_of_atoms": 0.25, "formation_energy_eV_per_atom": -2.527, "structure_is_by_analogy": true}], "energy_above_that_mixture_meV_per_atom": -11}, "structure": {"cell": {"a": 7.943, "b": 8.063, "c": 11.336, "beta": 89.97}, "sites": [["Ra", "4g", 0, 0.2477, 0], ["Ra", "4h", 0, 0.25, 0.5], ["Ra", "4i", 0.2492, 0, 0.2541], ["Pb", "4i", 0.2363, 0, 0.7334], ["O", "4i", 0.2442, 0, 0.0303], ["O", "4i", 0.244, 0, 0.5223], ["O", "8j", 0.0482, 0.1997, 0.7412]], "relaxed_in": "r²SCAN", "before_relaxation": {"source": "a guess, made by putting other elements into another crystal's structure, with its cell estimated from like compounds, by learned potentials and a fit to DFT's volumes", "space_group": "C2/m", "cell": {"a": 7.98, "b": 8.116, "c": 11.373, "beta": 90.13}, "sites": [["Ra", "4g", 0, 0.244, 0], ["Ra", "4h", 0, 0.2489, 0.5], ["Ra", "4i", 0.2448, 0, 0.2583], ["Pb", "4i", 0.2402, 0, 0.7326], ["O", "4i", 0.2223, 0, 0.0389], ["O", "4i", 0.2397, 0, 0.5251], ["O", "8j", 0.0508, 0.1964, 0.7392]]}}, "notes_on_the_results": {"notes": ["Through its 6 O, Ra1 shares edges with 8 Ra, and corners with 6 Ra (Ra–O–Ra 158 to 166°) and 2 Pb. Through its 6 O, Ra2 shares edges with 8 Ra and 2 Pb, and corners with 6 Ra (Ra–O–Ra 158 to 170°) and 2 Pb. Through its 6 O, Ra3 shares edges with 8 Ra and 1 Pb, and corners with 4 Ra (Ra–O–Ra 158°) and 3 Pb. Through its 3 O, Pb shares edges with 3 Ra, and corners with 7 Ra.", "The relaxed crystal is itself among the listed phases, one built by analogy with a form of Ba₃PbO₄.", "No moments survive from a start with parallel spins.", "The band gap is indirect, from the zone-boundary point k = (0, 1, 0.5) to Γ. The least direct gap lies at Γ. Here k is in the reciprocal axes of the conventional cell."]}, "run_times": {"relaxation_and_ground_state": ["The learned potential PET-MAD, first guess at the structure, which DFT may not use (16 atoms): 10 s on 4 vCPUs (Intel Xeon).", "r²SCAN single point, 2 runs (16 atoms): 19 s (16 k-points) and 88 s (30 k-points, spin-polarised) on 4 vCPUs (Intel Xeon).", "r²SCAN single point (16 atoms, 100 k-points): 21 s on 16 vCPUs (Intel Xeon).", "r²SCAN relaxation (16 atoms, 30 k-points, 9 steps): 52 s on 16 vCPUs (Intel Xeon).", "r²SCAN single point with band energies, 2 runs (16 atoms, 30 k-points): 14 s (bands at 32 k-points) and 31 s (bands at 77 k-points) on 16 vCPUs (Intel Xeon).", "r²SCAN+SOC single point with band energies (16 atoms, 16 k-points, bands at 11 k-points): 92 s on 16 vCPUs (Intel Xeon).", "Together these used 64 vCPU-minutes."]}}